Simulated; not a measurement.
{"formula": "Ca5Ge3O11", "space_group": "P-1", "property": "point defect", "of": {"defect": "interstitial H"}, "method": {"name": "DD-RSH-CAM supercell at one k-point, with the atoms held where r²SCAN left them after a search in PBEsol, and corrected for its size", "program": "VASP 6.6.1, with our DFT code for the band gap and the permittivities, and pydefect 0.10.1 for the correction", "known_error": "Hydrogen's levels were 0.13 eV from measured ones on average in eight semiconductors, though in wide gaps it came out deep where a shallow state is also seen."}, "notes": ["Charges from +1 to −1 were calculated, in a supercell of 114 atoms whose images lie 10.9 Å apart. There, at one mean-value k-point, away from Γ, VASP relaxed eleven defect structures with PBEsol, and then, with r²SCAN, the best at each charge that the defect held. A relaxation stops, often at its first step in the second functional, once it is predicted to gain under 4 meV more in the first or 8 meV in the second, and that gain is counted. One that runs out of steps may have up to 50 meV left. The size correction (after Kumagai and Oba) uses a static permittivity of 8.8 to 12.8 by axis.", "VASP then ran DD-RSH-CAM on four of the defect's structures and on the perfect cell, with the atoms held. Those are the states that were stable in r²SCAN or might become so, and the hybrid hasn't tested any other charge. The valence-band top is the perfect cell's highest level, moved by r²SCAN's step from its k-point to the true top, and the gap of 7.1 eV is DD-RSH-CAM's by our DFT code. DD-RSH-CAM's share of exact exchange falls from 100% at short range to 32% at long range, which is the inverse of the crystal's electronic permittivity, and is half way between at 0.3 Å.", "Only its likeliest places were calculated, so a lower one may have been missed. Only the nearest neighbours are listed, so longer bonds may be left out.", "In our tests on nine oxides of Zn, Cd or main-group metals, DD-RSH-CAM's gap was always wider than the measured one, by 0.7 eV on average. So this gap may be too wide, and levels may lie nearer one edge or both than is given.", "The remaining notes are on the crystal's structure and ground state.", "The gap in r²SCAN is typically 20 to 30% too narrow, by our tests."], "caution": "Some of these results are doubtful; see the notes after them.", "structure": {"cell": {"a": 6.96, "b": 6.981, "c": 11.019, "alpha": 85.45, "beta": 84.47, "gamma": 77.53}, "sites": [["Ca", "2i", 0.0032, 0.0325, 0.2431], ["Ca", "2i", 0.0747, 0.4506, 0.7536], ["Ca", "2i", 0.2887, 0.7009, 0.0044], ["Ca", "2i", 0.318, 0.6743, 0.4931], ["Ca", "2i", 0.4596, 0.0947, 0.7681], ["Ge", "2i", 0.1939, 0.1828, 0.4636], ["Ge", "2i", 0.2059, 0.2142, 0.0159], ["Ge", "2i", 0.4542, 0.4263, 0.2675], ["O", "2i", 0.0107, 0.6859, 0.8946], ["O", "2i", 0.0251, 0.7118, 0.6051], ["O", "2i", 0.1319, 0.1533, 0.8766], ["O", "2i", 0.1645, 0.1579, 0.621], ["O", "2i", 0.248, 0.5779, 0.2117], ["O", "2i", 0.2834, 0.9664, 0.3873], ["O", "2i", 0.2924, 0.9941, 0.1025], ["O", "2i", 0.3658, 0.3414, 0.4237], ["O", "2i", 0.3742, 0.3612, 0.9633], ["O", "2i", 0.3991, 0.7788, 0.7956], ["O", "2i", 0.4085, 0.4274, 0.6696]], "relaxed_in": "r²SCAN", "starting_structure": "a measured one from the Crystallography Open Database"}, "values": {"host_band_gap_eV": 7.15, "stable_charges": [1, -1], "transition_levels": [{"charges": "+1/-1", "above_valence_band_eV": 5.12, "below_conduction_band_eV": 2.03}]}, "ground_state": {"method": "r²SCAN", "program": "our DFT code", "energy_above_hull_meV_per_atom": 10, "magnetic_order": "none"}, "notes_on_the_results": {"notes": ["As the Fermi level rises through the gap, the defect's charge goes from +1 to −1. (+1/−1) lies 5.12 eV above the valence-band top and 2.03 eV below the conduction-band bottom. It takes more than one electron at once (negative U), and there the charge 0 lies 1.60 eV higher.", "Counting from the valence-band top, the study from r²SCAN's energies, in HSE06's gap of 5.2 eV, has (+1/−1) at 3.58 eV. That puts (+1/−1) 1.62 eV below HSE06's conduction-band bottom.", "At a charge of +1, it has 1 O at 1.02 Å. At a charge of −1, it has 1 Ge at 1.66 Å, and one O atom has moved 1.0 Å away from it.", "At a charge of −1, DD-RSH-CAM leaves a force of 0.7 eV/Å, net of any in the perfect cell, on an atom, so that state might gain up to some tenths of an eV by relaxing."]}, "run_times": {"this_property": ["Our DFT code, r²SCAN DFPT permittivity and Born charges with their ground state (38 atoms, 18 k-points, further k-points of its own for the field's response): 39 s on 16 vCPUs (AMD EPYC).", "Our DFT code, RPA@r²SCAN dielectric matrix at one q-point with its ground state (38 atoms, 2 k-points, 2,167 empty bands, 100 eV screening cutoff): 2.4 min on 16 vCPUs (AMD EPYC).", "Our DFT code, DD-RSH-CAM single point (38 atoms, 12 k-points): 4.5 min on 16 vCPUs (AMD EPYC).", "Our DFT code, DD-RSH-CAM's screened stand-in single point with band energies (38 atoms, 12 k-points, bands at 2 k-points): 5.6 min on 16 vCPUs (AMD EPYC).", "Our DFT code, r²SCAN single point (38 atoms, 18 k-points): 9 s on 16 vCPUs (AMD EPYC).", "Our DFT code, HSE06 single point with band energies (38 atoms, 12 k-points, bands at 2 k-points): 4.3 min on 16 vCPUs (AMD EPYC).", "Our DFT code, r²SCAN single point with band energies (38 atoms, 48 k-points, bands at 4 k-points): 20 s on 16 vCPUs (AMD EPYC).", "Our DFT code, r²SCAN DFPT Γ-point phonons, permittivity and Born charges with their ground state (38 atoms, 18 k-points, further k-points of its own for the field's response): 2.5 min on 16 vCPUs (AMD EPYC).", "pydefect, finite-size charge corrections, 19 runs: 2 to 6 s each on 4 vCPUs, summing to 63 s.", "Its runs, timed or not, include those on the perfect crystal, and the semilocal search for the defect's structures."]}}